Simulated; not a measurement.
{"formula": "Tl2AgCuCl4", "space_group": "I-42m", "property": "refractive index and optical absorption", "method": {"name": "r²SCAN with spin–orbit coupling, by independent particles, with the shift that would give HSE06's gap without the coupling, and without excitons, local fields or phonons", "program": "dft", "known_error": "In our tests it missed 15 measured gaps of compounds of Tl, Pb or Bi by 0.4 eV on average, mostly too low, and eight refractive indices were 4% too high."}, "notes": ["Each transition is smeared by 0.1 eV, which limits how well an onset is placed.", "In our tests on five halides of Tl or Pb, HSE06's gap with the coupling was 0.4 to 1.0 eV narrower than the measured one.", "The remaining notes are on the crystal's structure and ground state.", "r²SCAN binds monovalent Cu in halides too weakly against divalent Cu and the metal, by 0.3 to 0.5 eV for each Cu atom in our tests against measurement. So it makes the real CuCl, CuBr and CuI unstable, and halides with less Cu too stable.", "r²SCAN+rVV10 puts Cu's and Ag's filled d levels too high, so such a compound's gap is typically 1 to 2 eV too narrow, and can close.", "With spin–orbit coupling a gap in r²SCAN+rVV10 is usually too narrow, so it needn't be nearer the real one than the gap without."], "caution": "Some of these results are doubtful; see the notes after them.", "structure": {"cell": {"a": 7.368, "c": 7.025}, "sites": [["Tl", "4c", 0, 0.5, 0], ["Ag", "2a", 0, 0, 0], ["Cu", "2b", 0, 0, 0.5], ["Cl", "8i", 0.1679, 0.1679, 0.2754]], "relaxed_in": "r²SCAN+rVV10", "starting_structure": "a calculated one from the Alexandria database"}, "values": {"refractive_index_at_long_wavelengths": 2.15, "electronic_permittivity": 4.62, "refractive_index_at_589_nm": 2.25, "refractive_index_at_589_nm_by_polarisation": {"across c": 2.19, "along c": 2.37}, "birefringence_at_long_wavelengths": 0.122, "birefringence_at_589_nm": 0.18, "abbe_number": null, "onset_of_direct_absorption_at_1_per_μm_eV": 2.47, "onset_above_band_gap_eV": 0.43, "onset_of_direct_absorption_at_10_per_μm_eV": 3.77, "direct_absorption_at_589_nm_per_μm": 0, "efficiency_of_an_ideal_solar_cell_0.5_μm_thick_by_direct_absorption_percent": 11.0}, "ground_state": {"method": "r²SCAN+rVV10", "program": "dft", "energy_above_hull_meV_per_atom": 29, "magnetic_order": "none"}, "notes_on_the_results": {"notes": ["Every transition is moved up by 1.21 eV, which without the coupling would make the least direct gap 2.49 eV, as in HSE06. The coupling narrows r²SCAN's least direct gap by 0.30 eV, to 0.98 eV, which the shift makes 2.19 eV. It narrows r²SCAN's band gap by 0.26 eV, and the same change turns the 2.31 eV in HSE06 into 2.04 eV.", "Some polarisation reaches 1 per μm at 2.33 eV, and at 2.75 eV all of them do, a spread of 0.42 eV. By axis, it is first reached at 2.75 eV across c and 2.33 eV along c.", "Up to 9 eV, the mean ε₂, smoothed by 0.1 eV, has peaks of 5.4 at 6.1 eV and 6.0 at 8.1 eV.", "The mean index rises by 0.0868 from 656 to 486 nm, for an Abbe number of 14.5, which doesn't count, since the crystal absorbs at or near those wavelengths.", "Sunlight (AM1.5G) offers 13.7 mA/cm² above the band gap of 2.04 eV, of which a film 500 nm thick on a mirror, with no reflection at its front, absorbs 6.9 by direct transitions. With only the radiative loss of a perfect absorber with that gap, a film's efficiency would be 11.0%. That is as uncertain as the absorption near the edge.", "Without the coupling, by the same functional and shift, absorption would reach 1 per μm at 2.81 eV, which is 0.50 eV above its band gap of 2.31 eV; the spread between polarisations would be 0.53 eV; the index at 589 nm would be 2.20; a film's efficiency would be 6.6%.", "The shift exceeds the unshifted direct gap with the coupling, so the strength of the absorption near the edge is uncertain."]}, "run_times": {"this_property": ["r²SCAN single point, 2 runs (8 atoms): 10 s (45 k-points) and 15 s (192 k-points) on 4 vCPUs (Intel Xeon).", "r²SCAN single point with band energies, 2 runs (8 atoms, 45 k-points): 10 s (bands at 7 k-points) and 13 s (bands at 36 k-points) on 4 vCPUs (Intel Xeon).", "HSE06 single point with band energies (8 atoms, 5×5×5 k-mesh, bands at 4 k-points): 51 s on 16 vCPUs (Intel Xeon).", "r²SCAN+SOC single point with band energies (8 atoms, 45 k-points, with a search for the band edges over many further k-points): 18 s on 16 vCPUs (Intel Xeon).", "r²SCAN+SOC single point with independent-particle optics (8 atoms, 192 k-points, 12,288-point k-mesh for the optics, 164 bands): 14 min on 16 vCPUs (Intel Xeon).", "r²SCAN single point with independent-particle optics (8 atoms, 192 k-points, 12,288-point k-mesh for the optics, 82 bands): 1.9 min on 16 vCPUs (Intel Xeon).", "r²SCAN single point with independent-particle optics (8 atoms, 5×5×5 k-mesh, 82 bands, k·p interpolation between the k-points): 55 s on 4 vCPUs (Intel Xeon).", "Together these used 4.8 vCPU-hours."]}}